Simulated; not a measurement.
{"formula": "Nb3Te4Se2", "space_group": "P3m1", "property": "Bader charges", "method": {"name": "r²SCAN+rVV10, with Bader's analysis of the density", "program": "our DFT code", "known_error": "In our tests on over 100 crystals, our DFT code's and VASP's mean charges of an element differed by 0.01 e in the median, and by about 0.3 e at most, in perchlorates, where our DFT code's match a calculation with all the electrons."}, "notes": ["Sites are numbered by element in the order of the structure's list, and are given only where an element's atoms differ by 0.05 e or more.", "A Bader charge is not an oxidation state: in a salt it's usually smaller, and in an alloy it also counts how the atoms share the space.", "Our own script averages the atoms' charges, and gives any maximum of the density on a bond between two like atoms of a non-metal or metalloid to those atoms.", "Electrons between the atoms, as in an electride, count as an atom's unless the density has a maximum there.", "The values leave out spin–orbit coupling.", "The remaining notes are on the crystal's structure and ground state.", "r²SCAN+rVV10 can give a metal moments that are too large, or that the real one lacks, and can choose the wrong order."], "caution": "The crystal's structure or ground state is in some doubt; see the notes after the results.", "structure": {"cell": {"a": 3.614, "c": 21.232}, "sites": [["Nb", "1a", 0, 0, 0], ["Nb", "1a", 0, 0, 0.3475], ["Nb", "1b", "1/3", "2/3", 0.6655], ["Te", "1a", 0, 0, 0.578], ["Te", "1a", 0, 0, 0.7529], ["Te", "1b", "1/3", "2/3", 0.0876], ["Te", "1b", "1/3", "2/3", 0.9126], ["Se", "1b", "1/3", "2/3", 0.2709], ["Se", "1b", "1/3", "2/3", 0.4241]], "relaxed_in": "r²SCAN+rVV10", "starting_structure": "a calculated one from the Alexandria database"}, "values": {"mean_charges_e": {"Nb": 1.31, "Te": -0.58, "Se": -0.81}, "charges_of_unlike_sites_e": {"Nb1": 1.19, "Nb2": 1.57, "Nb3": 1.19}, "mean_basin_volumes_Å3": {"Nb": 15.3, "Te": 33.4, "Se": 30.4}}, "ground_state": {"method": "r²SCAN+rVV10", "program": "our DFT code", "energy_above_hull_meV_per_atom": 42, "magnetic_order": "antiferromagnetic", "kind_of_order_is_decided_in_this_method": false}, "notes_on_the_results": {"notes": ["The remaining notes are on the crystal's structure and ground state.", "The magnetic order is undecided, since the lowest states are too close to rank with confidence."]}, "run_times": {"this_property": ["Our DFT code, r²SCAN+rVV10 single point with Bader charges (18 atoms, 225 k-points, spin-polarised): 2.4 min on 16 vCPUs (AMD EPYC)."]}}